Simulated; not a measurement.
{"material": "AlN/Al₀.₆₂₅Ga₀.₃₇₅N on AlN(10−10)", "family": "junctions of wurtzite nitrides and oxides", "design": {"substrate": "AlN", "face": "10-10", "first": "AlN", "second": "Al0.625Ga0.375N"}, "junction": "AlN/Al₀.₆₂₅Ga₀.₃₇₅N on AlN(10−10)", "substrate": "AlN", "face": "10-10", "method": "VASP. Each layer is strained to the substrate's lattice and relaxed in r²SCAN+rVV10. Its band edges are HSE06's, plus the shift that spin–orbit coupling gives the valence edge in r²SCAN. A superlattice of the two, relaxed in r²SCAN, lines them up. An alloy's conduction edge is the centre of its lowest unfolded valley.", "check_against_measurements": {"summary": "Against ten measured wurtzite junctions, all with GaN or ZnO as one side, changes in the barrier for holes were worse than predicting none. That comes from ScAlN on GaN, which missed a second-hand value (Jin et al., 2020, as quoted by Lonergan et al., 2026) by 0.79 eV. Our DFT code gives the same barrier within 0.01, and the cause is unchecked. Scandium was left out of these rules after that was seen. The other nine missed by 0.07 on average, where their measured barriers average only 0.11 and none is over 0.25, so they miss the bar too. Of four barriers for electrons, two came out at about half the measured value, and one at over twice it. Larger barriers are unchecked, and the gaps weren't scored.", "properties": {"barrier for electrons": {"bar": "missed, with only four measured junctions against the six needed, which were 0.18 eV off on barriers that average 0.33", "least_change_taken_as_resolved": "0.35 eV"}, "barrier for holes": {"bar": "missed, with an error in a change of 0.25 eV, or 0.09 without one junction with scandium, where predicting no change has 0.17 and the bar is half of that", "least_change_taken_as_resolved": "0.35 eV"}}, "failed": {"barrier for holes, counting one junction with scandium, which was then left out of the family": "an error in a change of 0.25 eV, against a bar of 0.09 and 0.17 for predicting no change"}}, "limits": "The atoms are at rest and the interfaces abrupt. Each layer is taken as coherent and uniform, whether or not it could be grown so. This method's gaps are mostly too small, by up to about 0.3 eV in cubic III–V compounds, 0.5 in cubic II–VI ones and 0.9 in ZnO, so it can close a narrow gap that is really open. An alloy's small cell can split its top valence bands without any strain, which lifts its valence edge. The small cell also mixes the valleys, so the conduction edge can lie 0.3 eV above the cell's lowest level, and is then uncertain by about 0.1.", "definition": "A barrier is the step in energy that a carrier meets in passing from the first layer into the second, as the mean of the superlattice's two interfaces. For electrons it is the second layer's conduction edge less the first's, and for holes the first layer's valence edge less the second's.", "barriers_eV": {"HSE06": {"electrons": -0.551, "holes": -0.377}, "HSE06 with spin–orbit coupling": {"electrons": -0.551, "holes": -0.377}}, "alignment_as_calculated": "of type I, with both carriers in the second layer", "first_layer": {"material": "AlN", "cell": "four atoms", "unstrained_a_by_Vegards_law_A": 3.102, "mean_strain_in_plane_percent": 0.0, "strain_along_growth_axis_percent": 0.01, "mean_tensile_stress_in_plane_GPa": 0.0, "mean_bond_lengths_A": {"Al–N": 1.888}, "band_gap_eV": {"HSE06": 5.636, "HSE06 with spin–orbit coupling": 5.635}, "HSE06_valleys_above_conduction_edge_eV": {"Γ": [0.0], "U": [0.67, 0.67, 0.67], "K": [0.71], "M": [1.55, 1.55, 1.55]}, "r2SCAN_splitting_of_top_two_valence_bands_eV": 0.223, "structure_before_relaxing": {"cell_A": [[4.97, 0.0, 0.0], [0.0, 3.102, 0.0], [0.0, -1.551, 2.686]], "symbols": ["Al", "N", "Al", "N"], "positions_A": [[1.242, -0.0, 1.791], [3.106, -0.0, 1.791], [3.728, 1.551, 0.895], [0.621, 1.551, 0.895]]}, "structure_after_relaxing": {"cell_A": [[4.97, 0.0, 0.0], [0.0, 3.102, 0.0], [0.0, -1.551, 2.687]], "symbols": ["Al", "N", "Al", "N"], "positions_A": [[1.226, 0.0, 1.791], [3.123, -0.0, 1.791], [3.711, 1.551, 0.895], [0.638, 1.551, 0.896]]}}, "second_layer": {"material": "Al0.625Ga0.375N", "cell": "one special quasirandom structure of 32 atoms", "unstrained_a_by_Vegards_law_A": 3.132, "mean_strain_in_plane_percent": -1.26, "strain_along_growth_axis_percent": 0.75, "mean_tensile_stress_in_plane_GPa": -5.9, "mean_bond_lengths_A": {"Al–N": 1.881, "Ga–N": 1.93}, "band_gap_eV": {"HSE06": 4.707, "HSE06 with spin–orbit coupling": 4.707}, "HSE06_valleys_above_conduction_edge_eV": {"Γ": [0.0], "U": [1.22, 1.31, 1.22], "K": [1.63], "M": [1.81, 2.18, 1.82]}, "r2SCAN_splitting_of_top_two_valence_bands_by_strain_and_the_cells_low_symmetry_eV": 0.087, "structure_before_relaxing": {"cell_A": [[9.94, 0.0, 0.0], [0.0, 6.204, 0.0], [0.0, -3.102, 5.466]], "symbols": ["Al", "N", "Al", "N", "Al", "N", "Ga", "N", "Al", "N", "Al", "N", "Al", "N", "Ga", "N", "Al", "N", "Ga", "N", "Ga", "N", "Al", "N", "Al", "N", "Ga", "N", "Ga", "N", "Al", "N"], "positions_A": [[1.242, -0.0, 1.822], [3.106, -0.0, 1.822], [3.728, 1.551, 0.911], [0.621, 1.551, 0.911], [1.242, -1.551, 4.555], [3.106, -1.551, 4.555], [3.728, -0.0, 3.644], [0.621, -0.0, 3.644], [1.242, 3.102, 1.822], [3.106, 3.102, 1.822], [3.728, 4.653, 0.911], [0.621, 4.653, 0.911], [1.242, 1.551, 4.555], [3.106, 1.551, 4.555], [3.728, 3.102, 3.644], [0.621, 3.102, 3.644], [6.212, -0.0, 1.822], [8.076, -0.0, 1.822], [8.698, 1.551, 0.911], [5.591, 1.551, 0.911], [6.212, -1.551, 4.555], [8.076, -1.551, 4.555], [8.698, -0.0, 3.644], [5.591, -0.0, 3.644], [6.212, 3.102, 1.822], [8.076, 3.102, 1.822], [8.698, 4.653, 0.911], [5.591, 4.653, 0.911], [6.212, 1.551, 4.555], [8.076, 1.551, 4.555], [8.698, 3.102, 3.644], [5.591, 3.102, 3.644]]}, "structure_after_relaxing": {"cell_A": [[9.94, 0.0, 0.0], [0.0, 6.204, 0.0], [0.0, -3.102, 5.466]], "symbols": ["Al", "N", "Al", "N", "Al", "N", "Ga", "N", "Al", "N", "Al", "N", "Al", "N", "Ga", "N", "Al", "N", "Ga", "N", "Ga", "N", "Al", "N", "Al", "N", "Ga", "N", "Ga", "N", "Al", "N"], "positions_A": [[1.235, -0.0, 1.824], [3.11, -0.0, 1.791], [3.696, 1.551, 0.911], [0.689, 1.551, 0.908], [1.208, -1.551, 4.554], [3.082, -1.551, 4.605], [3.691, -0.0, 3.641], [0.646, 0.0, 3.626], [1.235, 3.102, 1.824], [3.11, 3.102, 1.791], [3.696, 4.653, 0.911], [0.689, 4.653, 0.908], [1.208, 1.551, 4.554], [3.082, 1.551, 4.605], [3.691, 3.102, 3.641], [0.646, 3.102, 3.626], [6.18, 0.0, 1.818], [8.058, -0.001, 1.869], [8.694, 1.55, 0.917], [5.586, 1.551, 0.938], [6.209, -1.549, 4.564], [8.149, -1.551, 4.527], [8.7, -0.0, 3.633], [5.617, 0.001, 3.599], [6.18, 3.102, 1.818], [8.058, 3.101, 1.869], [8.694, 4.652, 0.917], [5.586, 4.653, 0.938], [6.209, 1.553, 4.564], [8.149, 1.551, 4.527], [8.7, 3.102, 3.633], [5.617, 3.103, 3.599]]}}, "superlattice_before_relaxing": {"cell_A": [[9.94, 0.0, 0.0], [0.0, 6.204, 0.0], [0.0, 0.0, 21.678]], "symbols": ["Al", "N", "Al", "N", "Al", "N", "Al", "N", "Al", "N", "Al", "N", "Al", "N", "Al", "N", "Al", "N", "Al", "N", "Al", "N", "Al", "N", "Al", "N", "Al", "N", "Al", "N", "Al", "N", "Al", "N", "Al", "N", "Al", "N", "Al", "N", "Al", "N", "Al", "N", "Al", "N", "Al", "N", "Al", "N", "Al", "N", "Al", "N", "Al", "N", "Al", "N", "Al", "N", "Al", "N", "Al", "N", "Al", "N", "Al", "N", "Al", "N", "Ga", "N", "Al", "N", "Al", "N", "Al", "N", "Ga", "N", "Al", "N", "Ga", "N", "Ga", "N", "Al", "N", "Al", "N", "Ga", "N", "Ga", "N", "Al", "N", "Al", "N", "Al", "N", "Al", "N", "Ga", "N", "Al", "N", "Al", "N", "Al", "N", "Ga", "N", "Al", "N", "Ga", "N", "Ga", "N", "Al", "N", "Al", "N", "Ga", "N", "Ga", "N", "Al", "N"], "positions_A": [[1.226, -0.0, 1.791], [3.123, -0.0, 1.791], [3.711, 1.551, 0.895], [0.638, 1.551, 0.896], [1.226, 4.653, 4.478], [3.123, 4.653, 4.478], [3.711, 0.0, 3.582], [0.638, -0.0, 3.582], [1.226, 3.102, 7.165], [3.123, 3.102, 7.164], [3.711, 4.653, 6.269], [0.638, 4.653, 6.269], [1.226, 1.551, 9.851], [3.123, 1.551, 9.851], [3.711, 3.102, 8.955], [0.638, 3.102, 8.956], [1.226, 3.102, 1.791], [3.123, 3.102, 1.791], [3.711, 4.653, 0.895], [0.638, 4.653, 0.896], [1.226, 1.551, 4.478], [3.123, 1.551, 4.478], [3.711, 3.102, 3.582], [0.638, 3.102, 3.582], [1.226, 0.0, 7.165], [3.123, -0.0, 7.164], [3.711, 1.551, 6.269], [0.638, 1.551, 6.269], [1.226, 4.653, 9.851], [3.123, 4.653, 9.851], [3.711, -0.0, 8.955], [0.638, -0.0, 8.956], [6.196, -0.0, 1.791], [8.093, -0.0, 1.791], [8.681, 1.551, 0.895], [5.608, 1.551, 0.896], [6.196, 4.653, 4.478], [8.093, 4.653, 4.478], [8.681, 0.0, 3.582], [5.608, -0.0, 3.582], [6.196, 3.102, 7.165], [8.093, 3.102, 7.164], [8.681, 4.653, 6.269], [5.608, 4.653, 6.269], [6.196, 1.551, 9.851], [8.093, 1.551, 9.851], [8.681, 3.102, 8.955], [5.608, 3.102, 8.956], [6.196, 3.102, 1.791], [8.093, 3.102, 1.791], [8.681, 4.653, 0.895], [5.608, 4.653, 0.896], [6.196, 1.551, 4.478], [8.093, 1.551, 4.478], [8.681, 3.102, 3.582], [5.608, 3.102, 3.582], [6.196, 0.0, 7.165], [8.093, -0.0, 7.164], [8.681, 1.551, 6.269], [5.608, 1.551, 6.269], [6.196, 4.653, 9.851], [8.093, 4.653, 9.851], [8.681, -0.0, 8.955], [5.608, -0.0, 8.956], [1.235, 6.204, 12.571], [3.11, 6.204, 12.537], [3.696, 1.551, 11.657], [0.689, 1.551, 11.654], [1.208, 4.653, 15.301], [3.082, 4.653, 15.351], [3.691, 6.204, 14.387], [0.646, 0.0, 14.372], [1.235, 3.102, 12.571], [3.11, 3.102, 12.537], [3.696, 4.653, 11.657], [0.689, 4.653, 11.654], [1.208, 1.551, 15.301], [3.082, 1.551, 15.351], [3.691, 3.102, 14.387], [0.646, 3.102, 14.372], [6.18, 0.0, 12.565], [8.058, 6.203, 12.616], [8.694, 1.55, 11.664], [5.586, 1.551, 11.685], [6.209, 4.655, 15.31], [8.149, 4.653, 15.274], [8.7, 6.204, 14.38], [5.617, 0.001, 14.346], [6.18, 3.102, 12.565], [8.058, 3.101, 12.616], [8.694, 4.652, 11.664], [5.586, 4.653, 11.685], [6.209, 1.553, 15.31], [8.149, 1.551, 15.274], [8.7, 3.102, 14.38], [5.617, 3.103, 14.346], [1.235, 3.102, 18.037], [3.11, 3.102, 18.003], [3.696, 4.653, 17.123], [0.689, 4.653, 17.12], [1.208, 1.551, 20.766], [3.082, 1.551, 20.817], [3.691, 3.102, 19.853], [0.646, 3.102, 19.838], [1.235, 6.204, 18.037], [3.11, 6.204, 18.003], [3.696, 1.551, 17.123], [0.689, 1.551, 17.12], [1.208, 4.653, 20.766], [3.082, 4.653, 20.817], [3.691, 6.204, 19.853], [0.646, 0.0, 19.838], [6.18, 3.102, 18.031], [8.058, 3.101, 18.082], [8.694, 4.652, 17.13], [5.586, 4.653, 17.151], [6.209, 1.553, 20.776], [8.149, 1.551, 20.739], [8.7, 3.102, 19.845], [5.617, 3.103, 19.811], [6.18, 0.0, 18.031], [8.058, 6.203, 18.082], [8.694, 1.55, 17.13], [5.586, 1.551, 17.151], [6.209, 4.655, 20.776], [8.149, 4.653, 20.739], [8.7, 6.204, 19.845], [5.617, 0.001, 19.811]]}, "superlattice_after_relaxing": {"cell_A": [[9.94, 0.0, 0.0], [0.0, 6.204, 0.0], [0.0, 0.0, 21.678]], "symbols": ["Al", "N", "Al", "N", "Al", "N", "Al", "N", "Al", "N", "Al", "N", "Al", "N", "Al", "N", "Al", "N", "Al", "N", "Al", "N", "Al", "N", "Al", "N", "Al", "N", "Al", "N", "Al", "N", "Al", "N", "Al", "N", "Al", "N", "Al", "N", "Al", "N", "Al", "N", "Al", "N", "Al", "N", "Al", "N", "Al", "N", "Al", "N", "Al", "N", "Al", "N", "Al", "N", "Al", "N", "Al", "N", "Al", "N", "Al", "N", "Al", "N", "Ga", "N", "Al", "N", "Al", "N", "Al", "N", "Ga", "N", "Al", "N", "Ga", "N", "Ga", "N", "Al", "N", "Al", "N", "Ga", "N", "Ga", "N", "Al", "N", "Al", "N", "Al", "N", "Al", "N", "Ga", "N", "Al", "N", "Al", "N", "Al", "N", "Ga", "N", "Al", "N", "Ga", "N", "Ga", "N", "Al", "N", "Al", "N", "Ga", "N", "Ga", "N", "Al", "N"], "positions_A": [[1.223, -0.0, 1.787], [3.114, -0.0, 1.802], [3.696, 1.551, 0.907], [0.637, 1.551, 0.888], [1.218, 4.653, 4.478], [3.115, 4.653, 4.484], [3.703, -0.0, 3.589], [0.63, 0.0, 3.58], [1.218, 3.102, 7.17], [3.114, 3.102, 7.168], [3.703, 4.653, 6.274], [0.63, 4.653, 6.272], [1.231, 1.551, 9.861], [3.124, 1.551, 9.852], [3.705, 3.102, 8.957], [0.632, 3.102, 8.966], [1.223, 3.102, 1.787], [3.114, 3.102, 1.802], [3.696, 4.653, 0.907], [0.637, 4.653, 0.888], [1.218, 1.551, 4.478], [3.115, 1.551, 4.484], [3.703, 3.102, 3.589], [0.63, 3.102, 3.58], [1.218, 0.0, 7.17], [3.114, -0.0, 7.168], [3.703, 1.551, 6.274], [0.63, 1.551, 6.272], [1.231, 4.653, 9.861], [3.124, 4.653, 9.852], [3.705, -0.0, 8.957], [0.632, 0.0, 8.966], [6.191, -0.0, 1.804], [8.087, -0.0, 1.785], [8.69, 1.551, 0.897], [5.59, 1.551, 0.93], [6.189, 4.653, 4.485], [8.086, 4.653, 4.474], [8.674, -0.0, 3.58], [5.601, -0.0, 3.592], [6.189, 3.102, 7.168], [8.087, 3.102, 7.158], [8.674, 4.653, 6.264], [5.6, 4.653, 6.274], [6.179, 1.551, 9.853], [8.07, 1.551, 9.817], [8.676, 3.102, 8.946], [5.597, 3.102, 8.957], [6.191, 3.102, 1.804], [8.087, 3.102, 1.785], [8.69, 4.653, 0.897], [5.59, 4.653, 0.93], [6.189, 1.551, 4.485], [8.086, 1.551, 4.474], [8.674, 3.102, 3.58], [5.601, 3.102, 3.592], [6.189, 0.0, 7.168], [8.087, -0.0, 7.158], [8.674, 1.551, 6.264], [5.6, 1.551, 6.274], [6.179, 4.653, 9.853], [8.07, 4.653, 9.817], [8.676, -0.0, 8.946], [5.597, 0.0, 8.957], [1.239, 6.204, 12.576], [3.117, 6.204, 12.526], [3.71, 1.551, 11.646], [0.689, 1.551, 11.664], [1.216, 4.653, 15.301], [3.091, 4.653, 15.347], [3.698, 6.204, 14.381], [0.654, 0.0, 14.375], [1.239, 3.102, 12.576], [3.117, 3.102, 12.526], [3.71, 4.653, 11.646], [0.689, 4.653, 11.664], [1.216, 1.551, 15.301], [3.091, 1.551, 15.347], [3.698, 3.102, 14.381], [0.654, 3.102, 14.375], [6.185, 0.0, 12.552], [8.064, 6.204, 12.621], [8.685, 1.551, 11.659], [5.603, 1.551, 11.65], [6.217, 4.653, 15.303], [8.158, 4.653, 15.276], [8.709, 6.204, 14.381], [5.624, 0.0, 14.336], [6.185, 3.102, 12.552], [8.064, 3.102, 12.621], [8.685, 4.653, 11.659], [5.603, 4.653, 11.65], [6.217, 1.551, 15.303], [8.158, 1.551, 15.276], [8.709, 3.102, 14.381], [5.624, 3.102, 14.336], [1.243, 3.102, 18.032], [3.119, 3.102, 18.0], [3.704, 4.653, 17.119], [0.698, 4.653, 17.118], [1.201, 1.551, 20.757], [3.079, 1.551, 20.817], [3.695, 3.102, 19.853], [0.651, 3.102, 19.828], [1.243, 6.204, 18.032], [3.119, 6.204, 18.0], [3.704, 1.551, 17.119], [0.698, 1.551, 17.118], [1.201, 4.653, 20.757], [3.079, 4.653, 20.817], [3.695, 6.204, 19.853], [0.651, 0.0, 19.828], [6.187, 3.102, 18.027], [8.065, 3.102, 18.088], [8.703, 4.653, 17.135], [5.594, 4.653, 17.146], [6.225, 1.551, 20.772], [8.172, 1.551, 20.77], [8.705, 3.102, 19.854], [5.627, 3.102, 19.809], [6.187, 0.0, 18.027], [8.065, 6.204, 18.088], [8.703, 1.551, 17.135], [5.594, 1.551, 17.146], [6.225, 4.653, 20.772], [8.172, 4.653, 20.77], [8.705, 6.204, 19.854], [5.627, -0.0, 19.809]]}, "run_times": ["r²SCAN+rVV10 relaxation of a strained layer in VASP, 2 runs (4 to 32 atoms): 80 to 1,017 s each on 16 vCPUs (AMD EPYC).", "r²SCAN and HSE06 levels of a strained layer in VASP, 2 runs (4 to 32 atoms): 66 to 1,171 s each on 16 vCPUs (AMD EPYC, Intel Xeon).", "r²SCAN levels of a strained layer, without and with spin–orbit coupling, in VASP, 2 runs (4 to 32 atoms): 36 to 443 s each on 16 vCPUs (AMD EPYC).", "r²SCAN relaxation of the superlattice in VASP (128 atoms): 684 s on 60 vCPUs (AMD EPYC)."]}